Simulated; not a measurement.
{"formula": "IrS2", "space_group": "Pnma", "property": "quasiparticle band gap", "method": {"name": "G₀W₀ from r²SCAN, without phonons or spin–orbit coupling, but for the values that name the coupling", "program": "dft", "known_error": "In our tests on nine compounds of Fe, Co, Ni, Ru or Pt without moments, whose gaps are under 3 eV, G₀W₀ from r²SCAN missed the measured gap by 0.25 eV on average, and was usually too wide."}, "notes": ["For the gap with spin–orbit coupling, each band edge is moved as the coupling moves it in r²SCAN.", "The DFT code gives the quasiparticle levels, and our own scripts extrapolate them in plane waves and k-points and interpolate them onto a denser mesh of k-points.", "Coordinates of k are in the reciprocal axes of the conventional cell."], "caution": "The crystal's structure or ground state is in some doubt; see the notes after the results.", "values": {"band_gap_eV": 1.01, "gap_type": "indirect", "valence_top_at": "near k = (0.08, 0.15, 0.19)", "conduction_bottom_at": "Γ", "least_direct_gap_eV": 1.12, "least_direct_gap_at": "Γ", "numerical_error_eV": 0.07, "quasiparticle_weight_at_valence_top": 0.75, "quasiparticle_weight_at_conduction_bottom": 0.76, "gap_between_the_same_states_in_r²SCAN_eV": 0.64, "gap_between_the_same_states_with_bare_exchange_eV": 5.9, "band_gap_with_spin_orbit_eV": 1.01, "valence_top_with_spin_orbit_at": "near k = (0, 0.15, 0.17)", "least_direct_gap_with_spin_orbit_eV": 1.11}, "measured": ["Measured: optical gap 0.9 eV (orthorhombic, polycrystal, p-type).", "Measured: optical gap 0.9 eV (298 K).", "Measured: optical gap 0.9 eV (300 K, direct)."], "structure": {"cell": {"a": 19.949, "b": 3.58, "c": 5.655}, "sites": [["Ir", "4c", 0.0773, 0.25, 0.0733], ["Ir", "4c", 0.3038, 0.25, 0.0588], ["S", "4c", 0.1237, 0.25, 0.4531], ["S", "4c", 0.2633, 0.25, 0.6792], ["S", "4c", 0.3591, 0.25, 0.4366], ["S", "4c", 0.4914, 0.25, 0.723]], "relaxed_in": "r²SCAN", "starting_structure": "a measured one from the Crystallography Open Database"}, "ground_state": {"method": "r²SCAN", "program": "dft", "energy_above_hull_meV_per_atom": 0, "band_gap_eV": 0.63, "band_gap_with_spin_orbit_eV": 0.63, "magnetic_order": "none"}, "notes_on_the_results": {"notes": ["On 30 k-points, with the screening and the empty bands cut off at 100 eV, G₀W₀'s gap is an unconverged 0.97 eV. Extrapolating the mesh, from 18 and 30 points, changes that by +0.02 eV. Extrapolating the basis, by runs with harder PAW files and cutoffs of up to 260 eV on a coarser mesh, and by a remainder that is fitted to higher cutoffs in small cells, changes it by +0.02 eV. An edge lies between the mesh's points, where the correction is interpolated. The numerical error is about ±0.07 eV, mostly from the basis.", "Spin–orbit coupling changes r²SCAN's gap by under 0.02 eV.", "The remaining notes are on the crystal's structure and ground state.", "Only estimates put some other structures of this formula higher, so one may still be lower. They rest partly on stored DFT results in the DFT code's r²SCAN, and partly on a structure that a learned potential relaxed, and DFT didn't."]}, "run_times": {"this_property": ["G₀W₀@r²SCAN quasiparticle energies with their ground state, 2 runs (24 atoms): 37 s (18 k-points, 1,033 bands, 100 eV screening cutoff) and 56 s (4 k-points, 2,116 bands, 165 eV screening cutoff) on 16 vCPUs (AMD EPYC).", "G₀W₀@r²SCAN quasiparticle energies with their ground state, 2 runs (24 atoms): 47 s (30 k-points, 1,033 bands, 100 eV screening cutoff) and 1.9 min (4 k-points, 4,017 bands, 260 eV screening cutoff) on 60 vCPUs (Intel Xeon).", "G₀W₀@r²SCAN quasiparticle energies with their ground state, 2 runs (24 atoms, 4 k-points): 67 s (1,033 bands, 100 eV screening cutoff) and 2.0 min (1,159 bands, 105 eV screening cutoff) on 4 vCPUs (Intel Xeon).", "r²SCAN single point with band energies (24 atoms, 56 k-points, bands at 13 k-points): 6 s on 16 vCPUs (AMD EPYC).", "r²SCAN single point with band energies (24 atoms, 56 k-points, bands at 5 k-points): 37 s on 4 vCPUs (Intel Xeon).", "r²SCAN+SOC single point with band energies (24 atoms, 36 k-points, with a search for the band edges over many further k-points): 22 s on 16 vCPUs (AMD EPYC).", "Together these used 3.5 vCPU-hours."]}}